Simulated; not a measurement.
{"material": "amorphous Ni₆₁Zr₂₇B₁₂", "family": "amorphous metals", "design": {"base": "Ni", "second": "B", "second_percent": 12, "third": "Zr", "third_percent": 27, "fourth": null, "fourth_percent": 0}, "nominal_atomic_percent": {"B": 12.0, "Ni": 61.0, "Zr": 27.0}, "method": "One cell of this glass, which learned potentials quenched from the melt and DFT then relaxed. One cell's values scatter about the glass's. So fast a quench leaves more disorder than a real glass has, and the composition may really crystallise or unmix. VASP then calculated the cells in r²SCAN at one k-point, without spin. A cell counts as relaxed if no force is over 0.15 eV/Å. A learned potential proposes how the ions follow a strain, and directions in which it slides are pinned. That can leave one cell's modulus a fifth too high. The moduli are Voigt's averages, an upper bound. Neighbours are counted within the mean of their solid-angle shells (but within 0.4 Å of the sum of their covalent radii for a pair of B or P with B, Si, P or Ge), and their means are over the atoms. The mean bond length averages each kind of bond's median. The formation energy is from the elements' crystals and molecules, whose runs had their own cutoff and k-meshes, with no correction.", "check_against_measurements": {"summary": "Against measurements on amorphous metals, this method's mean error, and its root-mean-square error in a change, were: density 3% high and 9% (31 cases); Young's modulus 9% low and 17% (58 cases, and 2 with no value). Over amorphous materials of all sorts, they were 1% high and 2% for 50 bond lengths, and 1% high and 13% for 53 coordination numbers. No formation energy or thermal conductivity was compared. Magnetisations were compared almost only for alloys rich in Fe, Co and Ni. The spins start parallel, so a dilute alloy can keep a moment here and really be no ferromagnet, as Co₄₅Y₅₅ did, with 0.12 T.", "properties": {"density": {"bar": "missed, with an error in a change of 9%, against a bar of 5.5% and 80% for predicting no change", "least_change_taken_as_resolved": "10%"}, "Young's modulus": {"bar": "missed, with an error in a change of 17% (20% among films), against a bar of 11% and 81% for predicting no change", "least_change_taken_as_resolved": "22%"}}}, "caution": "Some of these results are doubtful; see the notes after them.", "atoms_in_the_cell": {"B": 12, "Ni": 61, "Zr": 27}, "density_g_per_cm3": 7.86, "mean_coordination": 11.64, "mean_bond_length_angstrom": 2.608, "formation_energy_ev_per_atom": -0.336, "failures": ["It gave no elastic constants. They came out unstable, which this method's noise can cause."], "structure_from_the_learned_potential": {"cubic_cell_side_angstrom": 10.946, "positions_angstrom": {"B": [[6.243, 5.721, 8.463], [7.845, 9.788, 9.927], [6.531, 2.535, 4.126], [3.151, 0.404, 7.334], [10.007, 2.029, 7.989], [6.895, 5.513, 1.317], [2.52, 3.724, 8.836], [10.067, 7.288, 7.485], [6.448, 1.658, 9.209], [3.748, 3.841, 1.824], [2.824, 5.438, 8.965], [1.67, 0.832, 2.614]], "Ni": [[8.14, 6.373, 8.062], [3.214, 2.325, 7.462], [0.81, 2.916, 8.017], [9.294, 3.269, 9.475], [10.157, 5.457, 3.038], [9.801, 10.268, 3.36], [10.312, 2.253, 6.067], [5.416, 9.79, 2.184], [3.644, 0.455, 2.912], [7.373, 4.118, 8.276], [8.0, 0.901, 10.169], [1.616, 10.233, 3.843], [8.013, 1.879, 7.742], [0.819, 6.474, 8.487], [0.023, 6.332, 1.022], [4.641, 3.795, 5.703], [2.085, 10.015, 6.282], [6.879, 3.541, 2.14], [7.774, 6.061, 2.972], [3.043, 4.206, 10.847], [8.181, 1.728, 2.773], [6.747, 10.787, 8.386], [9.629, 7.769, 2.949], [6.111, 0.568, 3.721], [0.503, 8.872, 7.973], [9.014, 8.341, 8.98], [7.086, 5.743, 10.264], [9.652, 10.09, 10.692], [6.681, 9.923, 6.134], [6.008, 10.148, 10.654], [0.915, 10.177, 10.142], [0.458, 4.074, 4.768], [4.655, 2.524, 3.41], [3.784, 6.136, 5.148], [3.402, 5.867, 1.8], [5.274, 4.64, 0.656], [0.525, 0.806, 1.063], [2.979, 8.439, 2.33], [9.595, 5.943, 9.767], [4.6, 9.898, 7.368], [9.466, 1.972, 0.827], [4.615, 6.236, 9.71], [10.946, 0.069, 5.51], [10.723, 1.528, 3.541], [7.196, 3.24, 5.962], [2.601, 10.046, 8.686], [10.545, 1.268, 9.725], [10.918, 7.976, 10.25], [4.226, 8.758, 9.691], [2.415, 8.088, 4.855], [0.904, 0.572, 7.697], [5.307, 7.874, 5.98], [4.611, 5.792, 7.341], [4.565, 0.708, 9.147], [9.243, 6.358, 5.029], [2.873, 4.113, 3.778], [0.562, 6.497, 6.102], [2.824, 2.124, 1.464], [8.36, 8.182, 6.533], [4.77, 7.584, 3.555], [7.071, 3.156, 10.554]], "Zr": [[6.809, 5.804, 5.99], [5.4, 1.667, 0.889], [8.348, 0.665, 5.09], [6.353, 8.178, 8.504], [2.12, 1.768, 5.047], [4.282, 9.836, 4.711], [5.463, 1.405, 6.449], [3.255, 10.268, 0.614], [2.212, 1.626, 9.917], [0.428, 9.144, 1.666], [5.373, 7.549, 0.963], [10.664, 8.657, 5.23], [5.356, 5.056, 3.408], [4.913, 3.662, 8.96], [0.851, 3.443, 2.202], [7.914, 10.543, 1.573], [8.574, 7.606, 0.579], [2.935, 7.702, 7.455], [2.252, 4.636, 6.594], [9.388, 10.539, 7.907], [0.633, 4.512, 10.054], [2.338, 7.233, 10.744], [7.297, 8.482, 4.011], [9.034, 4.432, 0.949], [1.501, 6.364, 3.438], [9.814, 4.596, 7.17], [8.839, 3.717, 4.172]]}}, "structure_relaxed_by_dft": {"cubic_cell_side_angstrom": 10.926, "positions_angstrom": {"B": [[6.213, 5.738, 8.429], [7.824, 9.817, 9.864], [6.583, 2.402, 4.002], [3.18, 0.411, 7.288], [10.015, 2.162, 7.979], [6.841, 5.498, 1.325], [2.493, 3.739, 8.798], [10.078, 7.153, 7.71], [6.543, 1.815, 8.98], [3.653, 3.831, 1.844], [2.792, 5.41, 8.978], [1.618, 0.765, 2.626]], "Ni": [[8.114, 6.349, 8.112], [3.231, 2.327, 7.478], [0.894, 2.895, 7.862], [9.066, 3.238, 9.427], [10.083, 5.544, 2.978], [9.867, 10.404, 3.225], [10.304, 2.24, 6.041], [5.429, 9.742, 2.138], [3.595, 0.413, 2.903], [7.208, 4.045, 8.146], [7.974, 0.952, 10.132], [1.684, 10.088, 3.801], [8.073, 1.893, 7.538], [0.871, 6.327, 8.57], [0.056, 6.249, 0.943], [4.562, 3.787, 5.777], [2.12, 9.964, 6.294], [6.905, 3.513, 2.066], [7.638, 6.145, 3.01], [2.934, 4.223, 10.878], [8.17, 1.689, 2.715], [6.774, 10.832, 8.342], [9.578, 7.837, 2.862], [6.176, 0.436, 3.726], [0.474, 8.805, 7.934], [9.006, 8.391, 8.953], [7.02, 5.683, 10.245], [9.653, 10.115, 10.634], [6.675, 9.888, 6.118], [5.983, 10.162, 10.593], [0.941, 10.177, 10.159], [0.407, 4.102, 4.766], [4.607, 2.355, 3.652], [3.841, 6.093, 5.077], [3.374, 5.829, 1.936], [5.199, 4.604, 0.691], [0.442, 0.821, 1.096], [3.073, 8.322, 2.447], [9.648, 5.94, 9.716], [4.581, 9.885, 7.358], [9.421, 2.05, 0.783], [4.594, 6.268, 9.675], [0.078, 0.1, 5.41], [10.693, 1.666, 3.533], [7.095, 3.314, 5.833], [2.599, 10.064, 8.688], [10.567, 1.372, 9.714], [10.915, 7.976, 10.227], [4.168, 8.735, 9.712], [2.459, 7.999, 4.994], [0.934, 0.585, 7.65], [5.169, 7.878, 6.052], [4.622, 5.759, 7.297], [4.628, 0.757, 9.088], [9.259, 6.377, 4.95], [2.844, 4.064, 3.786], [0.504, 6.578, 6.221], [2.761, 2.102, 1.462], [8.474, 8.17, 6.565], [5.106, 7.466, 3.585], [6.947, 3.127, 10.536]], "Zr": [[6.799, 5.926, 5.927], [5.393, 1.638, 1.073], [8.375, 0.657, 5.06], [6.33, 8.2, 8.518], [2.112, 1.781, 5.051], [4.304, 9.757, 4.648], [5.446, 1.419, 6.395], [3.285, 10.193, 0.651], [2.245, 1.592, 9.868], [0.475, 9.103, 1.662], [5.338, 7.479, 1.004], [10.655, 8.691, 5.17], [5.366, 4.83, 3.446], [4.839, 3.704, 9.019], [0.849, 3.551, 2.214], [7.912, 10.485, 1.514], [8.534, 7.616, 0.483], [2.931, 7.665, 7.575], [2.232, 4.702, 6.573], [9.457, 10.621, 7.884], [0.49, 4.203, 10.04], [2.343, 7.081, 10.806], [7.399, 8.58, 4.067], [8.982, 4.48, 0.942], [1.436, 6.374, 3.544], [9.723, 4.607, 7.083], [8.79, 3.742, 4.118]]}}, "notes_on_the_results": {"known_limit": "This method's moduli of metallic glasses are probably too high for r²SCAN, because DFT's stresses are taken along the ions' moves that a learned potential proposes. "}, "run_times": ["melt and quench on the learned potential PET-MAD-S 1.6 (with VASP's single points, to correct its pressure), 6 runs (100 atoms): 4,391 to 8,797 s each on 4 vCPUs (AMD EPYC, Intel Xeon).", "r²SCAN relaxation in VASP, 6 runs (100 atoms): 1,079 to 2,608 s each on 16 vCPUs (AMD EPYC, Intel Xeon).", "r²SCAN elastic constants in VASP, with no result, 2 runs: 3,102 to 4,437 s each on 16 vCPUs (AMD EPYC).", "r²SCAN elastic constants in VASP, 4 runs (100 atoms): 1,530 to 4,717 s each on 16 vCPUs (AMD EPYC, Intel Xeon)."]}